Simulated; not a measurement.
{"formula": "AsTe2", "space_group": "P2_1", "property": "relaxed structure and formation energy", "method": {"name": "r²SCAN+rVV10", "program": "dft", "known_error": "On crystals of molecules or chains in our tests, it missed measured formation enthalpies by 0.07 eV per atom and volumes by 3% on average. Its competing phases and elements may have used any of our builds. Put on one zero, their energies agreed within 0.13 meV per atom in nine of ten, but about one magnetic run in fifty ended in another state."}, "notes": ["A learned potential took the relaxation's first steps, and DFT finished it. No distortion of lower symmetry was looked for, except any that an order of spins or orbitals brings, so the crystal may be unstable against one.", "The values with spin–orbit coupling rest on a further run, with no atom moved. All the others leave it out. The states at the Fermi level that it has with the coupling are averaged over about 0.1 eV.", "The hull is built from a list of measured and predicted phases of these elements, in the same method. Most of those were relaxed by a learned potential and then loosely by DFT, which in a few left the potential's cell as it was.", "A label such as As1 counts that element's sites, in the structure's order.", "The formation energy is relative to grey As and trigonal Te.", "With spin–orbit coupling a gap in r²SCAN+rVV10 is usually too narrow, so it needn't be nearer the real one than the gap without."], "caution": "Some of these results are doubtful; see the notes after them.", "structure": {"cell": {"a": 7.963, "b": 11.249, "c": 8.626, "beta": 105.52}, "sites": [["As", "2a", 0.0656, 0.0053, 0.1527], ["As", "2a", 0.05, 0.5, 0.3829], ["As", "2a", 0.2467, 0.7815, 0.9248], ["As", "2a", 0.3503, 0.7873, 0.4592], ["Te", "2a", 0.0087, 0.7731, 0.636], ["Te", "2a", 0.018, 0.7767, 0.1162], ["Te", "2a", 0.2832, 0.0101, 0.9571], ["Te", "2a", 0.2866, 0.0137, 0.4448], ["Te", "2a", 0.2708, 0.4972, 0.6808], ["Te", "2a", 0.2853, 0.5172, 0.2037], ["Te", "2a", 0.4189, 0.2744, 0.7193], ["Te", "2a", 0.4368, 0.294, 0.2401]], "relaxed_in": "r²SCAN+rVV10", "before_relaxation": {"source": "a guess, made by putting other elements into another crystal's structure, and relaxing or resizing it with learned potentials", "space_group": "P2_1", "cell": {"a": 7.96, "b": 11.438, "c": 8.811, "beta": 105.88}, "sites": [["As", "2a", 0.0518, 0, 0.1496], ["As", "2a", 0.0589, 0.4984, 0.3855], ["As", "2a", 0.2348, 0.7834, 0.923], ["As", "2a", 0.3432, 0.7889, 0.4587], ["Te", "2a", 0.0015, 0.7732, 0.6363], ["Te", "2a", 0.0057, 0.7711, 0.1101], ["Te", "2a", 0.2738, 0.01, 0.9624], ["Te", "2a", 0.2738, 0.0116, 0.4377], ["Te", "2a", 0.2832, 0.4978, 0.678], ["Te", "2a", 0.2978, 0.5173, 0.2105], ["Te", "2a", 0.4191, 0.2742, 0.7114], ["Te", "2a", 0.4425, 0.2948, 0.246]]}}, "values": {"formation_energy_eV_per_atom": 0.042, "energy_above_hull_meV_per_atom": 48, "cohesive_energy_eV_per_atom": 2.65, "band_gap_eV": 0.13, "gap_is_direct": false, "least_direct_gap_eV": 0.19, "density_g_per_cm3": 5.89, "volume_Å3_per_atom": 31.02, "magnetic_order": "none", "formation_energy_with_spin_orbit_eV_per_atom": 0.043, "band_gap_with_spin_orbit_eV": 0.0, "states_at_fermi_level_with_spin_orbit_per_eV_per_atom": 0.02, "dimensions_of_bonding": 1, "is_polar": true, "nearest_neighbours_Å": {"As–Te": 2.59}, "neighbours": {"As1, As2 and As4": "3 Te at 2.59 to 2.74 Å", "As3": "4 Te (3 at 2.59 to 2.77 and 1 at 3.21 Å)", "Te1, Te2, Te3 and Te4": "2 As at 2.59 to 2.77 Å (87 to 95° apart)", "Te5, Te6 and Te7": "1 As at 2.70 to 2.74 Å and 1 Te at 2.75 to 2.77 Å (As–Te–Te 102 to 106°)", "Te8": "2 As at 2.69 and 3.21 Å and 1 Te at 2.77 Å"}, "lowest_mixture_of_other_formulas": [{"formula": "As2Te3", "space_group": "C2/m", "share_of_atoms": 0.833, "formation_energy_eV_per_atom": -0.007, "structure_is_from": "the Materials Project"}, {"formula": "Te", "share_of_atoms": 0.167}], "energy_above_that_mixture_meV_per_atom": 48}, "notes_on_the_results": {"notes": ["With a gap as narrow as this crystal's, r²SCAN+rVV10 can put the wrong valley lowest, as it does in Ge.", "The strongest bonds, judged by their lengths, form chains, and the shortest contact between those is As–Te at 3.21 Å.", "Another structure of this formula, one built by analogy with a form of SbTe₂, in space group P-3m1, whose strongest bonds, judged by their lengths, form layers, lies 40 meV per atom above the crystal.", "No moments survive from a start with parallel spins.", "The band gap is indirect, from a point near k = (0.23, 0, 0.03) to Γ. At their nearest, the two edges' k-points lie 0.19 Å⁻¹ apart. The least direct gap lies at a point near k = (0.16, 0, −0.08). Here k is in the reciprocal axes of the conventional cell.", "With spin–orbit coupling any gap is at most 0.02 eV.", "In r²SCAN+rVV10, a gap as narrow as this crystal's is often half the real one, or less."]}, "run_times": {"relaxation_and_ground_state": ["The learned potential PET-MAD, first guess at the structure, which DFT may not use (24 atoms): 13 s on 4 vCPUs (AMD EPYC).", "r²SCAN+rVV10 single point, 4 runs (24 atoms): from 13 s (20 k-points, light settings) to 19 s (20 k-points, spin-polarised, light settings) on 16 vCPUs (AMD EPYC), summing to 64 s.", "r²SCAN+rVV10 relaxation, 2 runs (24 atoms): 66 s (60 k-points, 6 steps) and 81 s (36 k-points, 10 steps) on 16 vCPUs (AMD EPYC).", "r²SCAN+rVV10 single point with band energies, 4 runs (24 atoms, 36 k-points): from 33 s (bands at 10 k-points) to 89 s (bands at 87 k-points) on 16 vCPUs (AMD EPYC), summing to 3.7 min.", "r²SCAN+rVV10+SOC single point with band energies (24 atoms, 20 k-points, bands at 16 k-points): 1.8 min on 16 vCPUs (AMD EPYC).", "r²SCAN+rVV10+SOC single point with density of states (24 atoms, 36 k-points, 288-point k-mesh for the density of states): 36 min on 16 vCPUs (AMD EPYC).", "Together these used 12 vCPU-hours."]}}